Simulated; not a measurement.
{"formula": "Y2P", "space_group": "Pnma", "property": "orbital make-up of the electronic states", "method": {"name": "r²SCAN, with Löwdin's projections of the states", "program": "our DFT code", "known_error": "In our tests on 61 crystals, our DFT code and VASP agreed within 0.05 eV on a centre and 1 point on a share nine times in ten, but another choice of orbitals often changes a share by 10 to 60% of itself, and typically moves a centre by 0.1 eV, or by 0.3 for an early metal's d and 0.7 for a metal's p."}, "notes": ["Our DFT code projects the states on free atoms' orbitals, made orthogonal by Löwdin's method, and our own script averages over energy, so counts and shares are approximate.", "A shell's centre is the mean energy of the middle 80% of its filled states, over all its element's atoms, and its marks are the means around their 10% and 90% points. Its count includes its share of the bonds, so a formally empty shell has one too.", "Energies are from the Fermi level, and states are counted down to −17 eV. A shell may have gaps between its marks, so its centre is a mean and needn't be a level. Weight in a distant band can pull a mark far out, and the centre too.", "Densities of states are of both spins, and are converged to about 5%, except beside narrow peaks and in dips. Those at the Fermi level are averaged over about 0.1 eV, so beside a steep edge they take in its tail.", "The rest of the states lies in shells that aren't named, such as most elements' outer s, or in no orbital, as between the atoms. Most metals' empty p shells aren't projected on, so their neighbours' counts and shares take in part of that weight.", "The d shell of Y is wide enough to take in part of the neighbours' states, so its weight in the filled states and at the Fermi level can be too high."], "caution": "The crystal's structure or ground state is in some doubt; see the notes after the results.", "structure": {"cell": {"a": 7.445, "b": 3.857, "c": 10.302}, "sites": [["Y", "4c", 0.028, 0.25, 0.1997], ["Y", "4c", 0.3213, 0.25, 0.9585], ["P", "4c", 0.1756, 0.25, 0.672]], "relaxed_in": "r²SCAN", "starting_structure": "a calculated one from the Alexandria database"}, "values": {"filled_shells": {"Y 4d": {"electrons_per_atom": 2.1, "centre_eV": -1.76, "lower_mark_eV": null, "upper_mark_eV": -0.2}, "P 3p": {"electrons_per_atom": 3.9, "centre_eV": -3.24, "lower_mark_eV": -4.3, "upper_mark_eV": -2.1}}, "states_at_the_fermi_level_per_eV_per_atom": 0.57, "mean_states_per_eV_per_atom_in_ranges_from_the_fermi_level": {"−1.5 to 0 eV": 0.66, "−0.3 to 0 eV": 0.97, "0 to 0.3 eV": 0.46, "0 to 1.5 eV": 0.65}, "shares_at_the_fermi_level_percent": {"Y 4d": 80, "P 3p": 4, "the rest": 16}, "states_at_the_fermi_level_per_eV_per_atom_of_its_element": {"Y 4d": 0.68, "P 3p": 0.076}}, "ground_state": {"method": "r²SCAN", "program": "our DFT code", "energy_above_hull_meV_per_atom": 94, "magnetic_order": "none"}, "notes_on_the_results": {"notes": ["Part of Y 4d lies far down, among the s bands, which pull its lower mark down to −6.4 eV, so that isn't given as a value.", "Within 1.5 eV of the Fermi level the density of states, per eV and atom and averaged over about 0.1 eV, is highest (1.40) at −0.40 eV. It stays above half of that from −0.68 to −0.03 eV. Within 1.5 eV of the Fermi level it is lowest (0.052) at the lower end of that range.", "The remaining notes are on the crystal's structure and ground state.", "Another structure of this formula, one from Alexandria in space group R-3m, lies 30 meV per atom below the crystal."]}, "run_times": {"this_property": ["Our DFT code, r²SCAN single point with density of states (12 atoms, 180 k-points, 1,071-point k-mesh for the density of states): 38 s on 16 vCPUs (Intel Xeon)."]}}